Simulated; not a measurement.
{"material": "amorphous Sb₄₄As₁₆Te₄₀", "family": "infrared chalcogenide glasses", "design": {"base": "Sb", "second": "As", "second_percent": 16, "third": "Te", "third_percent": 40, "fourth": null, "fourth_percent": 0}, "nominal_atomic_percent": {"As": 16.0, "Sb": 44.0, "Te": 40.0}, "method": "One cell of this glass, which learned potentials quenched from the melt and DFT then relaxed. One cell's values scatter about the glass's. The melts were cooled under a load, which was chosen to bring six trial glasses near their measured densities. So fast a quench leaves more disorder than a real glass has, and the composition may really crystallise or unmix. The cells were relaxed in r²SCAN+rVV10 at one k-point, without spin, first by VASP and then more tightly by our DFT code, which moved this cell's atoms by up to 0.09 Å. The density, the neighbours, the spectrum and HSE06's levels are our DFT code's, of the cells as it left them. The moduli, the formation energy and any dielectric constant are VASP's, of the cells as VASP had left them. A cell counts as relaxed if no force is over 0.15 eV/Å. A learned potential proposes how the ions follow a strain or a field, and directions in which it slides are pinned. That can leave one cell's modulus a fifth too high. The moduli are Voigt's averages, an upper bound. Neighbours are counted within 0.4 Å of the sum of their covalent radii but not across four-membered rings, and their means are over the atoms. The mean bond length averages each kind of bond's median. The formation energy is from the elements' crystals and molecules, whose runs had their own cutoff and k-meshes, with no correction. The electrons' responses are plain r²SCAN's. The spectrum is our DFT code's, of independent electrons on a 2×2×2 mesh, with the empty bands raised by HSE06's shift. Tauc's line is fitted where α is 100,000 to 400,000 per cm. The index is at 1550 nm, from that spectrum alone. The index leaves out the defects' absorption, below the Tauc gap or under 0.25 eV in r²SCAN. A nearly gapless cell's index can be a fifth from the others'. In plain r²SCAN this cell's gap is 0.37 eV at Γ, but 0.22 eV on the spectrum's mesh, so a gap at Γ overstates its band gap.", "check_against_measurements": {"summary": "Against measurements on chalcogenide films and glasses, this method's mean error, and its root-mean-square error in a change, were: density 3% low and 4% (32 cases, and 1 with no value); Young's modulus 14% low and 20% (32 cases); index 7% high and 11% (18 cases); dielectric constant κ 4% high and 24% (8 cases, and 2 with no value); Tauc gap 22% low and 29% (27 cases). Over amorphous materials of all sorts, they were 1% high and 2% for 50 bond lengths, and 1% high and 13% for 53 coordination numbers. Between like materials the Tauc gap did no better than predicting no change. There were too few cases to judge dielectric constant κ. No formation energy or thermal conductivity was compared. The check didn't have our DFT code's relaxation, spectra and levels, so the errors with those are untested.", "properties": {"density": {"bar": "met", "least_change_taken_as_resolved": "10%"}, "Young's modulus": {"bar": "missed, with an error in a change of 20%, against a bar of 13% and 44% for predicting no change", "least_change_taken_as_resolved": "22%"}, "refractive index": {"bar": "missed, with an error in a change of 11%, against a bar of 3.5% and 22% for predicting no change", "least_change_taken_as_resolved": "13%"}, "mean bond length": {"bar": "missed, with an error in a change of 2.7% among films, against a bar of 2% and 22% for predicting no change", "least_change_taken_as_resolved": "4%"}, "mean coordination number": {"bar": "missed, with an error in a change of 13% (15% among films), against a bar of 10% and 69% for predicting no change", "least_change_taken_as_resolved": "17%"}}, "failed": {"Tauc gap, between like materials": "an error in a change of 29%, against a bar of 9% and 24% for predicting no change"}}, "atoms_in_the_cell": {"As": 16, "Sb": 44, "Te": 40}, "density_g_per_cm3": 5.865, "youngs_modulus_gpa": null, "mean_coordination": 2.66, "mean_bond_length_angstrom": 2.802, "formation_energy_ev_per_atom": 0.06, "refractive_index": 5.424, "tauc_gap_ev": 0.485, "bulk_modulus_gpa": null, "shear_modulus_gpa": null, "hse06_gap_between_levels_at_gamma_ev": 0.545, "failures": ["It gave no response to a field. The electrons didn't reach self-consistency."], "structure_from_the_learned_potential": {"cubic_cell_side_angstrom": 14.684, "positions_angstrom": {"As": [[8.711, 6.725, 1.528], [8.559, 14.375, 1.263], [11.886, 5.75, 3.994], [8.237, 13.122, 9.46], [0.457, 12.844, 4.177], [2.45, 11.796, 11.892], [6.015, 14.511, 12.896], [13.948, 0.292, 4.306], [10.453, 5.381, 0.436], [13.982, 14.597, 9.605], [12.058, 6.865, 10.284], [11.115, 6.074, 8.112], [8.81, 4.15, 9.449], [7.554, 4.042, 7.299], [12.758, 0.409, 6.441], [1.822, 1.454, 6.539]], "Sb": [[8.06, 11.837, 7.107], [13.159, 5.631, 6.421], [5.33, 8.698, 1.954], [0.862, 2.489, 4.221], [2.549, 5.81, 0.332], [3.776, 13.299, 13.699], [0.368, 2.892, 12.49], [0.927, 0.168, 11.695], [13.132, 6.614, 13.95], [11.362, 3.478, 8.902], [12.127, 4.519, 11.544], [9.017, 2.063, 13.042], [8.413, 9.405, 10.338], [11.831, 11.895, 9.031], [11.499, 10.98, 4.867], [4.156, 5.256, 11.347], [9.486, 4.907, 12.635], [6.112, 0.668, 0.78], [2.754, 13.209, 5.571], [3.636, 3.43, 6.238], [9.034, 4.975, 5.209], [1.203, 10.1, 7.944], [14.308, 6.608, 3.199], [0.015, 7.171, 9.879], [8.335, 1.421, 6.5], [14.352, 2.131, 8.055], [9.745, 11.766, 11.226], [10.115, 8.028, 12.306], [5.57, 11.3, 0.229], [4.945, 2.394, 12.214], [10.32, 14.44, 8.404], [10.036, 10.511, 0.742], [5.242, 10.354, 4.318], [5.205, 12.93, 9.172], [1.774, 13.533, 1.815], [12.316, 3.283, 2.991], [3.583, 9.343, 12.122], [6.845, 4.66, 3.369], [7.735, 13.369, 3.588], [10.49, 8.057, 3.095], [11.969, 14.623, 2.5], [2.691, 6.927, 4.32], [8.154, 12.483, 14.127], [13.628, 13.415, 13.314]], "Te": [[2.017, 5.629, 6.826], [4.884, 3.296, 8.754], [2.566, 8.573, 1.426], [2.773, 2.61, 14.081], [13.807, 8.274, 5.706], [2.997, 1.087, 3.024], [7.76, 1.944, 10.485], [1.042, 4.092, 10.046], [8.358, 10.6, 3.31], [0.769, 11.325, 13.867], [11.926, 10.057, 13.075], [9.846, 3.134, 1.641], [6.715, 1.909, 4.119], [13.431, 8.561, 1.366], [3.518, 1.147, 9.947], [10.313, 13.611, 5.026], [13.597, 12.02, 6.59], [11.214, 2.52, 5.741], [14.118, 10.077, 10.169], [6.169, 10.567, 11.903], [14.138, 4.481, 0.89], [5.851, 14.35, 6.795], [5.511, 7.197, 4.7], [5.054, 6.313, 13.849], [3.207, 8.506, 9.452], [3.333, 4.604, 2.821], [0.874, 7.289, 12.587], [6.626, 6.367, 10.611], [11.685, 0.595, 10.815], [8.065, 8.487, 14.33], [6.199, 6.595, 7.903], [2.183, 12.761, 8.394], [12.502, 11.869, 2.059], [8.827, 7.732, 5.411], [14.321, 0.577, 0.714], [6.863, 3.29, 14.526], [4.847, 12.766, 2.651], [5.812, 10.34, 8.0], [2.45, 10.367, 4.833], [10.305, 9.963, 7.629]]}}, "structure_relaxed_by_dft": {"cubic_cell_side_angstrom": 14.89, "positions_angstrom": {"As": [[9.16, 6.842, 1.525], [8.597, 14.624, 1.187], [12.415, 5.681, 4.05], [8.225, 13.49, 9.683], [0.46, 12.891, 4.423], [2.56, 11.946, 12.106], [6.31, 14.416, 13.211], [14.055, 0.109, 4.48], [10.735, 5.421, 0.256], [13.982, 0.106, 9.696], [12.065, 7.027, 10.165], [11.358, 6.05, 7.965], [8.904, 4.358, 9.493], [7.593, 4.354, 7.352], [12.78, 0.392, 6.562], [1.767, 1.363, 6.774]], "Sb": [[8.026, 12.274, 7.262], [13.589, 5.72, 6.494], [5.4, 8.87, 2.079], [0.754, 2.287, 4.418], [2.564, 5.973, 0.357], [3.835, 13.477, 13.897], [0.25, 2.811, 12.605], [0.84, 0.121, 11.697], [13.227, 6.925, 13.887], [11.411, 3.525, 8.913], [12.174, 4.712, 11.51], [9.104, 2.142, 13.101], [8.19, 9.639, 10.604], [11.877, 12.196, 9.482], [11.888, 10.835, 5.47], [4.139, 5.186, 11.365], [9.561, 5.007, 12.747], [6.171, 0.735, 0.722], [2.743, 13.444, 5.761], [3.653, 3.233, 6.235], [9.334, 5.323, 5.469], [1.195, 10.234, 8.057], [14.718, 6.452, 3.003], [14.736, 7.33, 9.928], [8.485, 1.673, 6.451], [14.425, 2.279, 8.072], [9.569, 12.022, 11.427], [9.96, 8.172, 12.46], [5.357, 11.536, 0.561], [4.85, 2.492, 12.324], [10.429, 14.7, 8.749], [10.396, 10.598, 1.07], [5.396, 10.539, 4.446], [5.0, 13.238, 9.384], [1.707, 13.612, 2.025], [12.661, 3.278, 2.899], [3.539, 9.404, 12.264], [7.269, 4.983, 3.462], [8.026, 13.645, 3.619], [11.013, 8.3, 2.883], [12.095, 14.499, 2.652], [2.927, 6.846, 4.404], [7.897, 12.566, 14.476], [13.861, 13.564, 13.46]], "Te": [[2.314, 5.584, 6.887], [5.091, 3.142, 8.663], [2.661, 8.7, 1.514], [2.625, 2.819, 14.134], [14.168, 8.381, 5.725], [2.798, 1.173, 2.874], [7.803, 2.169, 10.57], [0.924, 3.98, 10.148], [8.429, 10.888, 3.201], [0.754, 11.441, 13.967], [12.19, 9.73, 13.139], [10.149, 3.214, 1.548], [6.87, 2.25, 4.213], [13.773, 8.514, 1.306], [3.534, 1.175, 10.008], [10.579, 13.609, 5.061], [13.773, 12.262, 7.01], [11.296, 2.506, 5.664], [14.392, 10.133, 10.333], [6.097, 10.674, 12.236], [14.297, 4.537, 0.809], [6.039, 14.47, 7.005], [5.722, 7.27, 4.855], [4.921, 6.446, 13.831], [3.309, 8.711, 9.55], [3.584, 4.66, 2.729], [0.823, 7.083, 12.593], [6.644, 6.429, 10.757], [11.817, 0.7, 11.111], [8.198, 8.558, 14.656], [6.506, 6.921, 8.049], [2.142, 12.941, 8.531], [12.851, 11.835, 2.172], [9.194, 8.116, 5.271], [14.54, 0.356, 0.749], [7.0, 3.28, 14.665], [4.904, 13.01, 2.926], [5.882, 10.67, 8.185], [2.661, 10.513, 5.141], [10.468, 10.262, 7.963]]}}, "structure_as_vasp_had_left_it": {"cubic_cell_side_angstrom": 14.891, "positions_angstrom": {"As": [[9.154, 6.836, 1.526], [8.601, 14.628, 1.184], [12.405, 5.686, 4.06], [8.234, 13.482, 9.707], [0.476, 12.88, 4.422], [2.551, 11.936, 12.099], [6.302, 14.42, 13.209], [14.072, 0.108, 4.479], [10.734, 5.418, 0.254], [13.976, 0.103, 9.7], [12.073, 7.016, 10.178], [11.36, 6.055, 7.968], [8.903, 4.363, 9.5], [7.572, 4.381, 7.364], [12.795, 0.39, 6.563], [1.786, 1.369, 6.773]], "Sb": [[8.042, 12.271, 7.275], [13.602, 5.709, 6.5], [5.385, 8.861, 2.065], [0.764, 2.299, 4.415], [2.557, 5.953, 0.352], [3.824, 13.474, 13.893], [0.259, 2.801, 12.615], [0.85, 0.102, 11.695], [13.241, 6.839, 13.886], [11.405, 3.518, 8.891], [12.183, 4.688, 11.508], [9.115, 2.118, 13.101], [8.216, 9.66, 10.602], [11.894, 12.193, 9.479], [11.848, 10.876, 5.439], [4.15, 5.191, 11.381], [9.56, 4.993, 12.741], [6.164, 0.731, 0.728], [2.753, 13.452, 5.768], [3.662, 3.26, 6.224], [9.32, 5.325, 5.465], [1.179, 10.237, 8.049], [14.712, 6.484, 3.027], [14.752, 7.323, 9.936], [8.439, 1.683, 6.454], [14.434, 2.271, 8.07], [9.6, 12.035, 11.463], [9.972, 8.151, 12.446], [5.359, 11.527, 0.55], [4.888, 2.488, 12.32], [10.429, 14.705, 8.756], [10.39, 10.59, 1.035], [5.401, 10.525, 4.444], [4.992, 13.258, 9.388], [1.729, 13.599, 2.016], [12.664, 3.277, 2.92], [3.549, 9.396, 12.254], [7.244, 5.006, 3.454], [8.011, 13.637, 3.613], [11.007, 8.306, 2.882], [12.114, 14.515, 2.639], [2.894, 6.863, 4.405], [7.907, 12.565, 14.466], [13.856, 13.545, 13.46]], "Te": [[2.303, 5.6, 6.907], [5.093, 3.166, 8.665], [2.634, 8.691, 1.521], [2.646, 2.813, 14.134], [14.174, 8.374, 5.707], [2.807, 1.176, 2.864], [7.795, 2.166, 10.569], [0.933, 3.984, 10.153], [8.414, 10.876, 3.189], [0.758, 11.426, 13.979], [12.183, 9.727, 13.146], [10.162, 3.201, 1.541], [6.838, 2.267, 4.207], [13.726, 8.5, 1.286], [3.54, 1.173, 10.004], [10.567, 13.624, 5.058], [13.762, 12.269, 7.001], [11.303, 2.506, 5.657], [14.379, 10.134, 10.344], [6.104, 10.687, 12.226], [14.321, 4.531, 0.81], [6.083, 14.5, 7.003], [5.7, 7.29, 4.862], [4.938, 6.447, 13.856], [3.293, 8.701, 9.535], [3.587, 4.661, 2.746], [0.848, 7.098, 12.609], [6.655, 6.451, 10.779], [11.81, 0.7, 11.13], [8.199, 8.559, 14.65], [6.519, 6.946, 8.067], [2.123, 12.95, 8.539], [12.851, 11.832, 2.174], [9.176, 8.121, 5.278], [14.536, 0.35, 0.744], [7.004, 3.279, 14.662], [4.891, 13.008, 2.919], [5.861, 10.688, 8.157], [2.656, 10.511, 5.157], [10.47, 10.254, 7.963]]}}, "notes_on_the_results": {"why_null": "Values of youngs_modulus_gpa, bulk_modulus_gpa and shear_modulus_gpa that aren't known to be sound are left out."}, "run_times": ["melt and quench on a learned NEP in LAMMPS, and an anneal on PET-MAD-S 1.6, 6 runs (100 atoms): 1,176 to 1,473 s each on 4 vCPUs (AMD EPYC).", "r²SCAN+rVV10 relaxation in our DFT code, 6 runs (100 atoms): 68 to 157 s each on 8 vCPUs (AMD EPYC).", "r²SCAN optical spectrum and HSE06 levels in our DFT code, 6 runs (100 atoms): 116 to 303 s each on 16 vCPUs (AMD EPYC, Intel Xeon)."]}